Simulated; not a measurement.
{"series": "A free film of polar orthorhombic (Pca2₁) ZrO2 with (111) faces, 2 layers of cations thick, at its crystal's own lattice, with 4 × (H2O taken up) on each face of the cell", "what_changes": "what cancels the polarisation's bound charge", "about": "These values are gathered from the members' own records, and the series may have further members that aren't given here. A pair of members is compared in the methods that have both. The methods disagree on it if two put it in opposite orders, each by more than any stated margin, and it's otherwise too close to tell if one is within that margin. Signs are counted likewise. A percentage is null where the mean size is within the margin. Agreement between methods doesn't show that they're right.", "quantities": [{"quantity": "the film's energy over the compound's usual crystal, against free H2O at 0 K, in meV per cation", "methods_and_checks": [{"for": ["nothing"], "about": "Single points, in VASP unless another code is named, on r²SCAN+rVV10 structures that the learned potential PET-MAD searched, at 0 K with static nuclei. One-shot HSE06 is HSE06's energy and levels on r²SCAN+rVV10's orbitals, without self-consistency. r²SCAN+rVV10's adsorption energies of water, with no vibrations, against 10 heats measured on oxides' powders: 39% off on average (our mark is 25%), and 10 are too large in size; the changes between them are 59% off (mark 50%), and 26 of 33 go the right way. This missed our marks. r²SCAN+rVV10's adsorption energies of water and ammonia, with no vibrations, against 6 from thermal desorption off single faces of TiO2 and MgO: 24% off on average (our mark is 25%), and 5 are too large in size; the changes between them are 40% off (mark 50%), and 6 of 6 go the right way. This met our marks. r²SCAN+rVV10's surface energies with water, against 7 measured on powders: 62% off on average (our mark is 25%), and 0 are too large in size; the changes between them are 92% off (mark 50%), and 13 of 17 go the right way. This missed our marks. A search with twice the effort, from another seed, found a lower form, by over 0.02 J/m², in 3 of 34 films with an ending or moved ions that keep their phase. The largest gain was 0.09 J/m², or 8% of their mean surface energy. The records give the forms so found, but a film with no such start may have missed as much."}, {"for": ["1 × (H⁺ taken off on the polarisation's positive face and H⁺ added on its negative one)"], "about": "Single points, in VASP unless another code is named, on r²SCAN+rVV10 structures that the learned potential PET-MAD searched, at 0 K with static nuclei. One-shot HSE06 is HSE06's energy and levels on r²SCAN+rVV10's orbitals, without self-consistency. It hasn't been checked against measurements. A search with twice the effort, from another seed, found a lower form, by over 0.02 J/m², in 3 of 34 films with an ending or moved ions that keep their phase. The largest gain was 0.09 J/m², or 8% of their mean surface energy. The records give the forms so found, but a film with no such start may have missed as much."}], "members": [{"member": "nothing", "note": "Its faces have over 11 μC/cm² of uncancelled charge. Its polar shift is only rough, and can be off by up to 40% of the crystal's. It's taken from its middle cations' bonded anions alone, as the film is too thin or too rearranged for their whole cages. Some of its molecules are on no cation, and its levels depend on how those are turned, so they aren't compared.", "r²SCAN+rVV10": -163.3, "r²SCAN": -167.8, "PBEsol": -203.3, "LDA": -437.7, "one-shot HSE06": -70.5, "HSE06": -74.7}, {"member": "1 × (H⁺ taken off on the polarisation's positive face and H⁺ added on its negative one)", "note": "Its polar shift is only rough, and can be off by up to 40% of the crystal's. It's taken from its middle cations' bonded anions alone, as the film is too thin or too rearranged for their whole cages. Some of its molecules are on no cation, and its levels depend on how those are turned, so they aren't compared.", "r²SCAN+rVV10": -181.0, "r²SCAN": -182.3, "PBEsol": -232.4, "LDA": -471.0, "one-shot HSE06": -73.1, "HSE06": -78.1}], "agreement": {"margin": 3.0, "all methods": {"on_each_member's_sign": {"agree": 2, "disagree": 0}, "on_each_pair's_order": {"agree": 0, "disagree": 0, "too_close_to_tell": 1}}, "r²SCAN against r²SCAN+rVV10": {"on_each_member's_sign": {"agree": 2, "disagree": 0}, "on_each_pair's_order": {"agree": 1, "disagree": 0}, "mean_difference": -2.9, "mean_absolute_difference_as_percent_of_the_mean_size": 1.7, "mean_absolute_difference_in_changes_between_members_as_percent_of_their_mean_size": 18.1}, "PBEsol against r²SCAN+rVV10": {"on_each_member's_sign": {"agree": 2, "disagree": 0}, "on_each_pair's_order": {"agree": 1, "disagree": 0}, "mean_difference": -45.7, "mean_absolute_difference_as_percent_of_the_mean_size": 26.5, "mean_absolute_difference_in_changes_between_members_as_percent_of_their_mean_size": 64.4}, "LDA against r²SCAN+rVV10": {"on_each_member's_sign": {"agree": 2, "disagree": 0}, "on_each_pair's_order": {"agree": 1, "disagree": 0}, "mean_difference": -282.0, "mean_absolute_difference_as_percent_of_the_mean_size": 163.9, "mean_absolute_difference_in_changes_between_members_as_percent_of_their_mean_size": 88.1}, "one-shot HSE06 against r²SCAN+rVV10": {"on_each_member's_sign": {"agree": 2, "disagree": 0}, "on_each_pair's_order": {"agree": 0, "disagree": 0, "too_close_to_tell": 1}, "mean_difference": 100.0, "mean_absolute_difference_as_percent_of_the_mean_size": 58.3, "mean_absolute_difference_in_changes_between_members_as_percent_of_their_mean_size": 85.3}, "HSE06 against r²SCAN+rVV10": {"on_each_member's_sign": {"agree": 2, "disagree": 0}, "on_each_pair's_order": {"agree": 1, "disagree": 0}, "mean_difference": 95.8, "mean_absolute_difference_as_percent_of_the_mean_size": 55.6, "mean_absolute_difference_in_changes_between_members_as_percent_of_their_mean_size": 80.8}}}, {"quantity": "the polar shift in the film's middle, as a percentage of the crystal's", "methods_and_checks": ["Single points, in VASP unless another code is named, on r²SCAN+rVV10 structures that the learned potential PET-MAD searched, at 0 K with static nuclei. One-shot HSE06 is HSE06's energy and levels on r²SCAN+rVV10's orbitals, without self-consistency. It hasn't been checked against measurements. A search with twice the effort, from another seed, found a lower form, by over 0.02 J/m², in 3 of 34 films with an ending or moved ions that keep their phase. The largest gain was 0.09 J/m², or 8% of their mean surface energy. The records give the forms so found, but a film with no such start may have missed as much. With hydrogen on the faces, the levels depend on which of several nearly tied arrangements is lowest. In 33 of our first 94 watered films with several forms, those within 0.1 eV of each other differed by over 0.5 eV in the vacuum's step, and by up to 1.9 eV, or 30% of an ionisation energy."], "members": [{"member": "nothing", "note": "Its faces have over 11 μC/cm² of uncancelled charge. Its polar shift is only rough, and can be off by up to 40% of the crystal's. It's taken from its middle cations' bonded anions alone, as the film is too thin or too rearranged for their whole cages. Some of its molecules are on no cation, and its levels depend on how those are turned, so they aren't compared."}, {"member": "1 × (H⁺ taken off on the polarisation's positive face and H⁺ added on its negative one)", "note": "Its polar shift is only rough, and can be off by up to 40% of the crystal's. It's taken from its middle cations' bonded anions alone, as the film is too thin or too rearranged for their whole cages. Some of its molecules are on no cation, and its levels depend on how those are turned, so they aren't compared."}]}]}